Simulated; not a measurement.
{"formula": "YMnW2O8", "space_group": "P1", "property": "electric field gradients and quadrupole couplings", "method": {"name": "r²SCAN+U (U = 1.7 eV on Mn and 3 eV on W)", "program": "dft", "known_error": "In our tests on 74 crystals, none a known magnet or with a U, 83 quadrupole couplings lay typically 10% from the measured ones, but small ones can be far off, and in four salts with nearly degenerate d orbitals Fe's Mössbauer splittings were mostly 1.6 to 3 times too large."}, "notes": ["The gradients are for atoms at rest. Vzz is the tensor's principal value of largest size. A coupling is the size of eQVzz/h, for the isotope's tabulated quadrupole moment Q (Stone, IAEA, INDC(NDS)-0833, 2021). A site's number counts its element's sites in the structure's order.", "Spin–orbit coupling is left out, which can move the gradients at and beside W. In our tests it moved some heavy elements' by next to nothing, and Bi's in Bi₂Se₃ by over half.", "We haven't compared a gradient at W1 and W2 with measurement, so the known error doesn't cover it.", "The gradients are those of the magnetic state, whose order, uneven filling of the orbitals or slight distortion can give a site a gradient or an asymmetry that the structure's symmetry forbids. Where it makes a site's atoms differ, the largest is given. An NQR line leaves out the hyperfine field of that order, which would split it.", "The remaining notes are on the crystal's structure and ground state.", "The gap in r²SCAN+U may be too narrow, but a U on Mo or W can also open a gap in a crystal that is really a metal.", "The magnetic orders were compared without spin–orbit coupling, which is strong on W, and can change which is lowest.", "r²SCAN+U can choose the wrong magnetic order, or give one to a crystal that really has none."], "caution": "Some of these results are doubtful; see the notes after them.", "structure": {"cell": {"a": 5.148, "b": 5.76, "c": 6.102, "alpha": 67.38, "beta": 65.44, "gamma": 87.18}, "sites": [["Y", "1a", 0, 0, 0], ["Mn", "1a", 0.5315, 0.6026, 0.9559], ["W", "1a", 0.2517, 0.6356, 0.5302], ["W", "1a", 0.784, 0.2951, 0.5034], ["O", "1a", 0.18, 0.4208, 0.3323], ["O", "1a", 0.2509, 0.904, 0.2599], ["O", "1a", 0.2579, 0.7501, 0.7867], ["O", "1a", 0.3818, 0.2985, 0.7214], ["O", "1a", 0.696, 0.6463, 0.3257], ["O", "1a", 0.7601, 0.1862, 0.2796], ["O", "1a", 0.7714, -0.0145, 0.759], ["O", "1a", 0.8632, 0.4446, 0.7592]], "relaxed_in": "r²SCAN+U (U = 1.7 eV on Mn and 3 eV on W)", "starting_structure": "a calculated one from the Alexandria database"}, "values": {"sites": {"Y": {"Vzz_1e21_V_per_m2": 7.02, "asymmetry": 0.26}, "Mn": {"Vzz_1e21_V_per_m2": 5.85, "asymmetry": 0.93, "Vzz_axis": "at 66° to its shortest bond (to O)", "isotope": "55Mn", "quadrupole_coupling_size_MHz": 46.7, "highest_NQR_line_MHz": 12.5}, "W1": {"Vzz_1e21_V_per_m2": -19.0, "asymmetry": 0.71}, "W2": {"Vzz_1e21_V_per_m2": -13.7, "asymmetry": 0.79}, "O1": {"Vzz_1e21_V_per_m2": 3.08, "asymmetry": 0.72, "isotope": "17O", "quadrupole_coupling_size_MHz": 1.91, "highest_NQR_line_MHz": 0.529}, "O2": {"Vzz_1e21_V_per_m2": -1.9, "asymmetry": 0.95, "isotope": "17O", "quadrupole_coupling_size_MHz": 1.18, "highest_NQR_line_MHz": 0.313}, "O3": {"Vzz_1e21_V_per_m2": 3.94, "asymmetry": 0.79, "isotope": "17O", "quadrupole_coupling_size_MHz": 2.44, "highest_NQR_line_MHz": 0.667}, "O4": {"Vzz_1e21_V_per_m2": 3.42, "asymmetry": 0.48, "isotope": "17O", "quadrupole_coupling_size_MHz": 2.12, "highest_NQR_line_MHz": 0.609}, "O5": {"Vzz_1e21_V_per_m2": 3.22, "asymmetry": 0.9, "isotope": "17O", "quadrupole_coupling_size_MHz": 2.0, "highest_NQR_line_MHz": 0.536}, "O6": {"Vzz_1e21_V_per_m2": 1.02, "asymmetry": 0.57, "isotope": "17O", "quadrupole_coupling_size_MHz": 0.63, "highest_NQR_line_MHz": 0.179}, "O7": {"Vzz_1e21_V_per_m2": 2.87, "asymmetry": 0.94, "isotope": "17O", "quadrupole_coupling_size_MHz": 1.78, "highest_NQR_line_MHz": 0.475}, "O8": {"Vzz_1e21_V_per_m2": 2.44, "asymmetry": 0.98, "isotope": "17O", "quadrupole_coupling_size_MHz": 1.51, "highest_NQR_line_MHz": 0.401}}}, "ground_state": {"method": "r²SCAN+U", "program": "dft", "energy_above_hull_meV_per_atom": 70, "magnetic_order": "antiferromagnetic", "kind_of_order_is_decided_in_this_method": false}, "notes_on_the_results": {"notes": ["By Löwdin's projections, Mn's d orbitals hold 5.21 electrons, and dxy + dx²−y² − (dxz + dyz)/2 − dz² is +0.04, with z along the axis of Vzz. These counts move charge from anions to cations, so they compare only between sites with like neighbours, and to about 0.03 electron. A positive imbalance makes Vzz more positive, but uneven p orbitals, which aren't counted, often outweigh it.", "Where the asymmetry is near 1, Vzz's sign and axis say little.", "The remaining notes are on the crystal's structure and ground state.", "The magnetic order is undecided, since the lowest states are too close to rank with confidence.", "The gap depends on the order: in r²SCAN+U and on the same k-points, another state, with a net moment of 4.0 μB per formula unit, has a gap that is 0.06 eV narrower.", "The electrons with a U may settle in several states, and this is the lowest that a search found in this cell."]}, "run_times": {"this_property": ["r²SCAN+U single point with electric field gradients (24 atoms, 144 k-points, spin-polarised): 2.2 min on 16 vCPUs (Intel Xeon).", "r²SCAN+U single point (24 atoms, 144 k-points, spin-polarised): 83 s on 16 vCPUs (AMD EPYC).", "Together these used 58 vCPU-minutes."]}}